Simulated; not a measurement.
{"formula": "La2NiGa10", "space_group": "I4/mmm", "property": "plasma frequency and Fermi velocity", "method": {"name": "r²SCAN", "program": "The DFT code and BoltzTraP2 26.3.1", "known_error": "In our tests on 28 metals, its plasma frequencies missed the measured ones by 13% in the median and were mostly too high, most of all in the magnets Fe and FeSn, at 1.7 and 2.6 times the measured."}, "notes": ["BoltzTraP2 interpolated the bands from 9951 irreducible k-points. The sums over the Fermi surface are at 300 K, without spin–orbit coupling. The plasma frequency is Drude's, unscreened. All electrons are taken to have one mean free path λ, which isn't calculated. Correlations that make electrons heavier are left out."], "structure": {"cell": {"a": 4.342, "c": 26.095}, "sites": [["La", "4e", 0, 0, 0.1428], ["Ni", "2a", 0, 0, 0], ["Ga", "4d", 0, 0.5, 0.25], ["Ga", "4e", 0, 0, 0.3036], ["Ga", "4e", 0, 0, 0.397], ["Ga", "8g", 0, 0.5, 0.0484]], "relaxed_in": "r²SCAN", "starting_structure": "a calculated one from the Materials Project"}, "values": {"plasma_frequency_eV": 3.38, "rms_fermi_velocity_1e5_m_per_s": 6.13, "resistivity_times_mean_free_path_1e-16_ohm_m2": 29.5, "lowest_plasma_frequency_eV": 2.04, "highest_plasma_frequency_eV": 3.88, "resistivity_times_mean_free_path_along_best_axis_1e-16_ohm_m2": 23.3, "resistivity_times_mean_free_path_along_worst_axis_1e-16_ohm_m2": 62.9}, "ground_state": {"method": "r²SCAN", "program": "dft", "energy_above_hull_meV_per_atom": 0, "magnetic_order": "none"}, "notes_on_the_results": {"notes": ["The plasma frequency is 3.88 eV in the ab plane and 2.04 along c, with a root mean square of 3.38.", "The resistivity times λ is 23.3 × 10⁻¹⁶ Ω m² in the ab plane and 62.9 along c, with a harmonic mean of 29.5."]}, "run_times": {"this_property": ["r²SCAN single point with band energies (13 atoms, 243 k-points, bands at 40 k-points): 20 s on 4 vCPUs (AMD EPYC).", "r²SCAN single point with band energies, 18 runs (13 atoms, 243 k-points): from 11 s (bands at 108 k-points) to 2.1 min (bands at 1,659 k-points) on 16 vCPUs, summing to 15 min.", "BoltzTraP2, band interpolation and Boltzmann transport, 5 runs (13 atoms, 6 bands): from 4 s (40 irreducible k-points) to 12 s (1,380 irreducible k-points) on 4 vCPUs (AMD EPYC), summing to 34 s.", "BoltzTraP2, band interpolation and Boltzmann transport, 2 runs (13 atoms, 6 bands): 55 s (3,553 irreducible k-points) and 6.2 min (9,951 irreducible k-points) on 32 vCPUs (AMD EPYC).", "Together these used 7.7 vCPU-hours."]}}